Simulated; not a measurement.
{"formula": "BaGe4O9", "space_group": "P321", "property": "point defect", "of": {"defect": "interstitial Ba"}, "method": {"name": "r²SCAN supercell at one k-point, searched from several starting structures in PBEsol, relaxed in VASP, given its energies by single points in our DFT code, corrected for its size, and set against HSE06's band edges, with VASP's changes of energy in a larger supercell of 168 atoms", "program": "VASP 6.6.1 for the supercells' structures, with our DFT code for their energies, our DFT code for the band edges and the permittivity, and pydefect 0.10.1 for the correction", "known_error": "This sort of defect wasn't checked systematically, but donors' levels deeper than 0.1 eV were 0.4 eV from measured ones on average, and anion vacancies' 0.6 eV; formation energies were 0.5 eV off for Schottky and Frenkel pairs, nearly all in halides, and a like calculation of neutral oxygen vacancies was 0.8 eV off; those tests had no larger supercell. All those tests but the oxygen vacancies' had VASP's energies for the supercells, and not our DFT code's. The cells weren't relaxed again in our DFT code, which would usually change the energies only slightly."}, "notes": ["Charges from +2 to 0 were calculated, in a supercell of 84 atoms whose images lie 9.5 Å apart. There, at one mean-value k-point, away from Γ, VASP relaxed 35 defect structures with PBEsol, and then, with r²SCAN, the best at each charge that the defect held. A relaxation stops, often at its first step in the second functional, once it is predicted to gain under 4 meV more in the first or 8 meV in the second, and that gain is counted. One that runs out of steps may have up to 50 meV left. The size correction (after Kumagai and Oba) uses a static permittivity of 9.8 to 12.0 by axis.", "Only its likeliest places were calculated, so a lower one may have been missed. Only the nearest neighbours are listed, so longer bonds may be left out. HSE06 often makes so wide a gap too narrow, by a few tenths of an eV or, in the widest, by over 2 eV, so levels may lie further from one edge or both than is given, and one just inside the true gap may be missed. The edges' error also passes into the formation energies of charged states, and of those with a shallow or localised carrier.", "The remaining notes are on the crystal's structure and ground state.", "The gap in r²SCAN is typically 20 to 30% too narrow, by our tests."], "caution": "Some of these results are doubtful; see the notes after them.", "structure": {"cell": {"a": 11.649, "c": 4.755}, "sites": [["Ba", "3e", 0.332, 0, 0], ["Ge", "1a", 0, 0, 0], ["Ge", "2d", "1/3", "2/3", 0.1011], ["Ge", "3f", 0.821, 0, 0.5], ["Ge", "6g", 0.1498, 0.6625, 0.5916], ["O", "3f", 0.5179, 0, 0.5], ["O", "6g", 0.0636, 0.1518, 0.2352], ["O", "6g", 0.1115, 0.7868, 0.6916], ["O", "6g", 0.182, 0.5885, 0.8752], ["O", "6g", 0.2502, 0.5137, 0.3256]], "relaxed_in": "r²SCAN", "starting_structure": "a calculated one from the Materials Project"}, "values": {"host_band_gap_eV": 5.2, "stable_charges": null, "transition_levels": [{"charges": "+2/+1", "above_valence_band_eV": null, "below_conduction_band_eV": null}, {"charges": "+1/0", "above_valence_band_eV": null, "below_conduction_band_eV": null}], "formation_energy_with_fermi_level_at_valence_band_top_eV": {"+2": -3.77, "+1": null, "0": null}, "formation_energy_with_fermi_level_in_mid_gap_eV": 1.42, "growth_for_these_energies": {"favours_the_defect": "most", "chemical_potentials_from_elements_at_0_K_eV": {"Ba": -4.08}, "in_equilibrium_with": ["elemental Ge", "solid BaGeO₃ from OQMD"]}, "opposite_growth": {"chemical_potentials_from_elements_at_0_K_eV": {"Ba": -6.44}, "in_equilibrium_with": ["O₂ gas at 1000 K and 1 bar", "solid GeO₂ from the Materials Project"], "adds_to_formation_energy_eV": 2.36}, "unpaired_electrons": {"+2": 0, "+1": 1, "0": 0}}, "ground_state": {"method": "r²SCAN", "program": "our DFT code", "energy_above_hull_meV_per_atom": 0, "magnetic_order": "none"}, "notes_on_the_results": {"notes": ["The perfect crystal gains by a distortion that a defect or a carrier set off in another calculation, so it is probably unstable at 0 K, and these numbers are for the undistorted form.", "Aligned by the mean electrostatic potential, HSE06's valence-band top lies 0.82 eV below r²SCAN's, and its conduction-band bottom 0.34 eV above r²SCAN's, whose gap is 4.04 eV with the supercell's settings. Unless it is said below, a deep level stays put while those edges move, so its depth changes by that edge's shift.", "The formation energies and levels are from single points in our DFT code with r²SCAN, at the same k-point, on the structures that VASP relaxed: the perfect cell's and the defect's at charges of +2, +1 and 0, and also as the trapped electron distorts it. The elements' energies are our DFT code's too, as the chemical potentials are. The structures, the spins, the orbitals that decide which states count, the changes in the larger supercell and the relaxation that follows a capture are VASP's. So are r²SCAN's own gap and band edges above.", "With r²SCAN, VASP also relaxed the states that are stable or nearly so in a larger supercell, of 168 atoms whose images lie 12.6 Å apart, and corrected them likewise. That changed their energies by +0.19 eV at +2 and +0.14 eV at +1 with the electron trapped. The results include those changes, while the structures, the relaxation that follows a capture and the energy of any state that wasn't run there are the first cell's. Counting from the valence-band top, the first cell alone gave (+2/+1) at 4.12 eV; (+1/0) at 4.25 eV. Not all of that is settled. A still larger cell might move the formation energy by up to as much again, either way.", "Not every state passed its checks in the larger supercell: at a charge of +1, a carrier that was held in the first cell didn't stay localised there (in the form without the electron trapped); at a charge of 0, a carrier that was held in the first cell didn't stay localised there. So that cell gives no settled energy at a charge of +1 or 0. Any figure for those charges is only rough, and takes its change from the nearest states that passed, as +0.19 eV at +1 and +0.19 eV at 0. That leaves the list of stable charges and the levels (+2/+1) and (+1/0) unsettled.", "At a charge of +2, it has 8 O at 2.52 to 2.90 Å. At a charge of 0, it has 9 O at 2.57 to 3.02 Å and 1 Ge at 3.07 Å, and one O atom has moved 1.1 Å towards it. At a charge of +1 the defect has the localised electron. 40% of its orbital is on one Ge, with 36% in all on three O nearby. The Ge's 5 bonds to O, of 1.77 to 2.13 Å, lengthen by between 0.04 and 0.34 Å. The Ge moves 0.27 Å relative to those neighbours. Another bond of 2.26 Å, between one Ge and one O, shortens by 0.27 Å.", "From its element at 0 K, whatever else that would form, it costs 4.08 eV less.", "The following capture's numbers are only for information, and aren't settled, since the energy of one of its two charges isn't. At a charge of +1 the defect can capture a hole from the valence-band top, which frees 4.07 eV. The atoms then move, by 5.2 amu^½ Å in mass-weighted distance, and give 2.03 eV to phonons, so the emission peaks at 2.05 eV. Of that relaxation, 0.45 eV is the correction for the cell's size, mostly for the ions' polarisation beyond it. The motion and its forces are only those within the cell. By the forces that set off that motion, the phonons' mean energy is 55 meV, and so the Huang–Rhys factor is 37. That makes the band 0.79 eV wide at half its height in the cold, and 0.89 eV at 300 K. The two states' parabolas cross 0.52 eV up, which is the classical barrier to capture without light. Any error in HSE06's gap passes into these energies.", "At a charge of +2 and 0 at least one starting structure didn't settle, or rearranged the whole cell, and is left out. No run was made at a negative charge, since the search stops where PBEsol shows no level of the defect's own for more electrons, so such a state isn't ruled out.", "At a charge of +1 the electron is loosely trapped. In our tests such ones came out up to 1.1 eV deeper than in HSE06, so that charge's energy and levels aren't settled.", "These numbers aren't settled, and are only for information. The charges that came out stable are +2, +1 and 0. With the Fermi level at the valence-band top, the formation energy came out at 0.30 eV at a charge of +1 and 4.60 eV at 0. A localised carrier's energy is from an orbital of the distorted cell without it, and moves with its band edge from r²SCAN to HSE06. Counted from the valence-band top, the runs put the level (+2/+1) at 4.07 eV and the level (+1/0) at 4.30 eV.", "O₂ is taken as no richer than at 1000 K and 1 bar, and all else is at 0 K. With the Fermi level less than 1.89 eV above the valence-band top its energy is below zero, so it would form until it had pushed the Fermi level back."]}, "run_times": {"this_property": ["Our DFT code, r²SCAN single point (42 atoms, 20 k-points): 28 s on 4 vCPUs (Intel Xeon 6975P-C).", "Our DFT code, HSE06 single point with band energies (42 atoms, 16 k-points, bands at 3 k-points): 3.6 min on 16 vCPUs (AMD EPYC).", "Our DFT code, r²SCAN single point with band energies (42 atoms, 45 k-points, bands at 4 k-points): 58 s on 4 vCPUs (Intel Xeon 6975P-C).", "Our DFT code, r²SCAN DFPT Γ-point phonons, permittivity and Born charges with their ground state (42 atoms, 20 k-points, further k-points of its own for the field's response): 2.7 min on 16 vCPUs (AMD EPYC).", "pydefect, finite-size charge corrections, 34 runs: 2 to 5 s each on 4 vCPUs, summing to 81 s.", "Our DFT code, r²SCAN single point, 5 runs (1 k-point): from 57 s (85 atoms, charged cell) to 1.9 min (85 atoms, spin-polarised, charged cell) on 4 vCPUs (Intel Xeon), summing to 6.7 min.", "Our DFT code, r²SCAN single point with band energies (42 atoms, 45 k-points, bands at 12 k-points): 97 s on 4 vCPUs (Intel Xeon).", "Its runs, timed or not, include those on the perfect crystal, and any on an element, but not those behind its hull of competing phases."]}}